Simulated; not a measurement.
{"formula": "Rb2NaBiF6", "space_group": "Fm-3m", "property": "spin–orbit splittings at the band edges", "method": {"name": "r²SCAN with spin–orbit coupling", "program": "dft", "known_error": "In our tests on 11 semiconductors with no atom heavier than tellurium, r²SCAN's split-off energies were typically 5% under the measured ones (in Carrier and Wei, arXiv:cond-mat/0403409), while its gaps are usually too narrow, and its spin splittings have had only one test against measurement (Sakano et al., arXiv:1205.3005)."}, "notes": ["The bands, and so the gap, were made self-consistent with spin–orbit coupling, with no atom moved.", "The crystal has an inversion, which with time reversal keeps every level twofold, so no band's spins are split.", "The remaining notes are on the crystal's structure and ground state.", "Without spin–orbit coupling, the gap in r²SCAN of a compound of Pb, Bi or Po can be far wider than the real one, as it is in PbTe and Bi₂Te₃.", "With spin–orbit coupling a gap in r²SCAN is usually too narrow, so it needn't be nearer the real one than the gap without."], "values": {"r²SCAN_gap_without_the_coupling_eV": 5.53, "r²SCAN_gap_with_the_coupling_eV": 4.46, "valence_top_at": "W", "conduction_bottom_at": "Γ", "valence_spin_splitting_meV": 0, "valence_spin_splitting_coefficient_α_eV_Å": 0, "conduction_spin_splitting_meV": 0, "conduction_spin_splitting_coefficient_α_eV_Å": 0}, "structure": {"cell": {"a": 8.983}, "sites": [["Rb", "8c", 0.25, 0.25, 0.25], ["Na", "4a", 0, 0, 0], ["Bi", "4b", 0.5, 0.5, 0.5], ["F", "24e", 0.2496, 0, 0]], "relaxed_in": "r²SCAN", "starting_structure": "a measured one from the Crystallography Open Database"}, "ground_state": {"method": "r²SCAN", "program": "dft", "energy_above_hull_meV_per_atom": 16, "magnetic_order": "none"}, "notes_on_the_results": {"notes": ["Without the coupling, the conduction edge at L has three levels within 742 meV. With it, the second pair of levels there lies 1.60 eV higher than the first, and the third 2.15 eV higher. The closest fit to one threefold level has a split-off energy of 1.76 eV. That doesn't count as a value, since levels so far apart may be unrelated, and fit by chance.", "Without the coupling, the valence edge isn't a threefold level that lies clear of the other bands, so it gets no split-off energy."]}, "run_times": {"this_property": ["r²SCAN+SOC single point with band energies (10 atoms, 4×4×4 k-mesh, with a search for the band edges over many further k-points): 7 s on 16 vCPUs (AMD EPYC)."]}}